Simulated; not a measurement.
{"formula": "CsPdF3", "space_group": "Pm-3m", "property": "phonon spectrum", "method": {"name": "harmonic phonons by finite displacements in r²SCAN", "program": "The DFT code for the forces and phonopy 4.13 for the interpolation, with our own scripts for the force constants and sums", "known_error": "In our tests of r²SCAN on magnetic insulators, mostly with a U, the highest optical frequency at Γ, without any longitudinal shift, was typically 1% from the measured one and at worst 35% (17 crystals), and the entropy, which lacks the spins' part, up to 22% too low (4)."}, "notes": ["The force constants are from frozen waves at 6 distinct wavevectors, on a superlattice that is at least 15 Å across.", "The LO–TO splitting is from Born charges and ε∞ found by perturbation theory with PBEsol+U, on the crystal as relaxed in PBEsol+U, with a U of 3.5 eV on Pd, so the longitudinal modes and the highest frequency are less sure than the rest.", "The optical frequencies at Γ are without the shift of the longitudinal modes.", "The sums over the modes are given whether or not the crystal survives to each temperature, and leave out anharmonicity, thermal expansion and the spins' part.", "An instability between the calculated wavevectors could be missed, as could a weak one to a uniform strain.", "The Debye temperature is that of a Debye spectrum with the same mean frequency, and can lie far from the usual one, which rests on the sound waves.", "The dispersion's lines are in the reciprocal axes of the conventional cell, and run from Γ up to the wave that doubles the primitive cell. A point with * is interpolated, which is least sure for the lowest branches, and can make a real mode imaginary. At ζ = 0 the longitudinal modes have their shift for that direction.", "The remaining notes are on the crystal's structure and ground state.", "r²SCAN can choose the wrong magnetic order, or give one to a crystal that really has none."], "caution": "The crystal's structure or ground state is in some doubt; see the notes after the results.", "values": {"has_imaginary_modes": false, "highest_frequency_cm-1": 431, "optical_frequencies_at_gamma_cm-1": [93, 93, 93, 191, 191, 191, 210, 210, 210, 369, 369, 369], "highest_longitudinal_frequency_at_gamma_cm-1": 431, "frequencies_at_zone_boundary_cm-1": {"X": [66, 66, 83, 83, 96, 155, 166, 166, 199, 207, 207, 268, 350, 368, 368], "M": [72, 76, 76, 102, 136, 169, 169, 171, 171, 221, 221, 223, 312, 367, 368], "R": [76, 76, 76, 131, 131, 131, 194, 194, 194, 194, 194, 194, 313, 313, 382]}, "dispersion_cm-1": {"(ζ, 0, 0)": {"ζ = 0": [0, 0, 0, 93, 93, 99, 191, 191, 191, 210, 210, 226, 369, 369, 431], "ζ = 1/8*": [19, 19, 44, 93, 93, 108, 189, 189, 192, 208, 208, 231, 369, 369, 424], "ζ = 1/4*": [39, 39, 74, 90, 90, 128, 183, 183, 195, 206, 206, 244, 368, 368, 401], "ζ = 3/8*": [56, 56, 86, 86, 91, 147, 172, 172, 198, 206, 206, 259, 368, 368, 369], "ζ = 1/2": [66, 66, 83, 83, 96, 155, 166, 166, 199, 207, 207, 268, 350, 368, 368]}, "(ζ, ζ, 0)": {"ζ = 0": [0, 0, 0, 93, 93, 99, 191, 191, 191, 210, 210, 226, 369, 369, 431], "ζ = 1/8*": [27, 36, 56, 92, 104, 105, 187, 188, 193, 206, 208, 234, 362, 369, 422], "ζ = 1/4": [54, 58, 83, 91, 127, 131, 173, 181, 194, 198, 209, 244, 345, 368, 401], "ζ = 3/8*": [69, 71, 80, 96, 143, 158, 164, 174, 179, 205, 216, 239, 323, 368, 378], "ζ = 1/2": [72, 76, 76, 102, 136, 169, 169, 171, 171, 221, 221, 223, 312, 367, 368]}, "(ζ, ζ, ζ)": {"ζ = 0": [0, 0, 0, 93, 93, 99, 191, 191, 191, 210, 210, 226, 369, 369, 431], "ζ = 1/8*": [40, 40, 65, 102, 104, 104, 184, 191, 191, 206, 206, 236, 362, 362, 422], "ζ = 1/4*": [64, 64, 82, 129, 129, 137, 165, 184, 184, 201, 201, 237, 344, 344, 409], "ζ = 3/8*": [74, 74, 78, 138, 138, 142, 174, 183, 183, 198, 198, 213, 324, 324, 394], "ζ = 1/2": [76, 76, 76, 131, 131, 131, 194, 194, 194, 194, 194, 194, 313, 313, 382]}}, "density_of_states": {"bin_width_cm-1": 25, "percent_of_modes": [0, 2, 11, 11, 5, 9, 10, 16, 11, 5, 1, 0, 3, 5, 6, 5, 2, 0]}, "mean_frequency_cm-1": 190, "mean_frequency_by_element_cm-1": {"Cs": 78, "Pd": 165, "F": 236}, "debye_temperature_of_the_mean_frequency_K": 365, "widest_gap_cm-1": 44, "branch_groups": [{"branches": 12, "range_cm-1": [0, 268], "kinetic_energy_percent": {"F": 52, "Cs": 25, "Pd": 23}}, {"branches": 3, "range_cm-1": [312, 431], "kinetic_energy_percent": {"F": 91}}], "zero_point_energy_meV_per_atom": 35.4, "vibrational_free_energy_meV_per_atom": {"50 K": 35, "100 K": 31, "200 K": 13, "298 K": -15, "600 K": -144, "1000 K": -374}, "vibrational_entropy_J_per_K_mol_atoms": {"50 K": 3.4, "100 K": 10.7, "200 K": 23.2, "298 K": 32.0, "600 K": 48.6, "1000 K": 61.2}, "isochoric_heat_capacity_J_per_K_mol_atoms": {"50 K": 6.7, "100 K": 14.5, "200 K": 20.9, "298 K": 22.9, "600 K": 24.4, "1000 K": 24.7}, "isochoric_specific_heat_at_298_K_J_per_g_K": 0.387, "mean_on_site_force_constant_N_per_m": {"Cs": 53, "Pd": 211, "F": 71}, "rms_displacement_along_one_axis_at_298_K_Å": {"Cs": 0.107, "Pd": 0.075, "F": 0.114}, "rms_displacement_along_one_axis_at_0_K_Å": {"Cs": 0.042, "Pd": 0.035, "F": 0.067}}, "structure": {"cell": {"a": 4.37}, "sites": [["Cs", "1a", 0, 0, 0], ["Pd", "1b", 0.5, 0.5, 0.5], ["F", "3c", 0, 0.5, 0.5]], "relaxed_in": "r²SCAN", "starting_structure": "a calculated one from the Open Quantum Materials Database"}, "ground_state": {"method": "r²SCAN", "program": "dft", "energy_above_hull_meV_per_atom": 0, "magnetic_order": "antiferromagnetic"}, "notes_on_the_results": {"notes": ["The zone's boundary is listed only where a wave doubles the cell. The softest mode there has 95% of its kinetic energy on Cs, and moves the atoms mostly across the wavevector. Cs moves furthest.", "The forces are those of its calculated antiferromagnetic order at 0 K.", "The remaining notes are on the crystal's structure and ground state.", "Without a U, the gap in r²SCAN of a compound with moments on an open d shell can be several times too narrow."]}, "run_times": {"this_property": ["r²SCAN single point (10 atoms, 128 k-points, spin-polarised): 16 s on 4 vCPUs (Intel Xeon).", "r²SCAN single point, 15 runs (spin-polarised): from 9 s (10 atoms, 128 k-points) to 53 s (40 atoms, 32 k-points) on 16 vCPUs (Intel Xeon), summing to 7.1 min.", "PBEsol+U single point, 2 runs (10 atoms, spin-polarised): 9 s (4×4×4 k-mesh) and 13 s (6×6×6 k-mesh) on 4 vCPUs (Intel Xeon).", "PBEsol+U relaxation (10 atoms, 4×4×4 k-mesh, spin-polarised, 5 steps): 12 s on 4 vCPUs (Intel Xeon).", "PBEsol+U single point with band energies, 5 runs (10 atoms, 6×6×6 k-mesh, spin-polarised): from 13 s (bands at 30 k-points) to 21 s (bands at 31 k-points) on 4 vCPUs (Intel Xeon), summing to 84 s.", "PBEsol+U DFPT permittivity and Born charges with their ground state (10 atoms, 5×5×5 k-mesh, further k-points of its own for the field's response, spin-polarised): 28 s on 16 vCPUs (Intel Xeon).", "phonopy, phonon spectrum and thermal properties from given force constants (5 atoms): 1 s on 4 vCPUs (AMD EPYC).", "phonopy, phonon density of states from given force constants (5 atoms): 2 s on 4 vCPUs (AMD EPYC).", "phonopy, phonon dispersion from given force constants (5 atoms): 1 s on 4 vCPUs (AMD EPYC).", "Together these used 2.2 vCPU-hours."]}}